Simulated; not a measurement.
{"formula": "SiSeS", "space_group": "Cmmm", "property": "large polarons", "method": {"name": "r²SCAN+rVV10, by Fröhlich's model and Feynman's solution of it, from the band masses, the Born charges and the vibrations at Γ, with the response to a field in r²SCAN", "program": "dft", "known_error": "In our tests on six simple semiconductors and halides, the electrons' coupling lay within 20% of the value that follows from measurements in five (listed by Devreese, arXiv:cond-mat/0004497) and was half of it in CuCl (whose measured phonon we took from memory), and holes, edges of d or f bands and compounds of Pb, Bi or Po weren't tested."}, "notes": ["Spin–orbit coupling is left out. Where an edge is made of the levels of Se, other than s levels, it can change that carrier's mass severalfold, and the other values change with the mass.", "Masses are in electron masses, at the polar phonons' energy from each band edge, and α is the Fröhlich coupling. The model leaves out short-range forces, which can trap a carrier whatever its α.", "Here k is in the reciprocal vectors of the cell that is given.", "The remaining notes are on the crystal's structure and ground state.", "The gap in r²SCAN+rVV10 is typically 20 to 30% too narrow, by our tests."], "values": {"electron_frohlich_coupling": 0.333, "electron_polaron_binding_meV": 19, "electron_polaron_mass_m_e": 0.36, "hole_frohlich_coupling": 0.768, "hole_polaron_binding_meV": 46, "hole_polaron_mass_m_e": 1.8, "mean_longitudinal_polar_phonon_meV": 55}, "structure": {"cell": {"a": 9.968, "b": 8.499, "c": 3.508}, "sites": [["Si", "4g", 0.139, 0, 0], ["Se", "4h", 0.2869, 0, 0.5], ["S", "4i", 0, 0.1907, 0]], "relaxed_in": "r²SCAN+rVV10", "starting_structure": "a calculated one from the Alexandria database"}, "ground_state": {"method": "r²SCAN+rVV10", "program": "dft", "energy_above_hull_meV_per_atom": 16, "magnetic_order": "none"}, "notes_on_the_results": {"notes": ["ε∞ is 4.70 and ε₀ is 5.79, and 1/ε∞ − 1/ε₀, as a mean over directions, is 0.0358. The longitudinal polar modes that screen most lie between 46 and 72 meV.", "Electrons, at Γ: the conductivity mass is 0.33, and α uses ⟨√m⟩² = 0.46. Summed over the polar modes, α is 0.33, and with a mean phonon of 57 meV the length √(ħ/2mω) is 12.0 Å. The polaron is bound by 19.2 meV, and its mass is 0.36. With the band's anisotropy, the coupling adds to the polaron's mass, to first order, as α = 0.59 would in a round band. By direction and band, the masses run from about 0.12 to 1.7 or more, so one mass stands for them only roughly.", "Holes, at a point near k = (0, 0.38, 0): the conductivity mass is 1.3, and α uses ⟨√m⟩² = 2.9. Summed over the polar modes, α is 0.77, and with a mean phonon of 59 meV the length √(ħ/2mω) is 4.7 Å. That is only a few atomic spacings, so the model's values are rough. The polaron is bound by 45.7 meV, and its mass is 1.8. With the band's anisotropy, the coupling adds to the polaron's mass, to first order, as α = 1.67 would in a round band. By direction and band, the masses run from about 0.43 to 22 or more, so one mass stands for them only roughly. At Γ the valence bands are within 0.02 eV of this edge, which a parabola with that conductivity mass wouldn't be, so the holes' values are rough.", "Each band within 0.12 eV of an edge is calculated out to 0.4 Å⁻¹ from it, and interpolated smoothly between the calculated directions. The conductivity mass is from the carriers' mean squared speed in those bands, by Boltzmann's weights. Their kT is set to two fifths of the phonons' energy, so that a parabolic band's current would be carried at that energy.", "For the coupling and the range of masses, a band is taken as a parabola in each direction, which understates α and the polaron's mass where it flattens further out. Where it doesn't reach the phonons' energy, the parabola is fitted where it comes nearest to that, and is rough. In the coupling, a split-off band counts by its Boltzmann factor at 300 K, or is left out if it's over 0.04 eV away and flat in some direction. A polaron's mass is the conductivity mass times the factor that Feynman's whole solution gives for the ellipsoid that best fits its band."]}, "run_times": {"this_property": ["r²SCAN+rVV10 finite-difference Γ-point phonons with their ground state (6 atoms, 96 k-points): 18 s on 16 vCPUs (AMD EPYC).", "r²SCAN DFPT permittivity and Born charges with their ground state (6 atoms, 96 k-points, 324-point k-mesh for the density and further k-points of its own for the field's response): 57 s on 4 vCPUs (AMD EPYC).", "r²SCAN+rVV10 single point with band energies, 3 runs (6 atoms, 64 k-points): from 5 s (bands at 4 k-points) to 10 s (bands at 98 k-points) on 4 vCPUs (AMD EPYC), summing to 24 s.", "r²SCAN+rVV10 single point with band energies (6 atoms, 64 k-points, bands at 169 k-points): 19 s on 4 vCPUs (Intel Xeon).", "Together these used 11 vCPU-minutes."]}}